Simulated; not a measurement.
{"formula": "Ti2CrIr", "space_group": "P4/mmm", "property": "electric field gradients and quadrupole couplings", "method": {"name": "r²SCAN", "program": "dft", "known_error": "These runs use the DFT code's usual PAW data, as the ground state did."}, "notes": ["The gradients are for atoms at rest. Vzz is the tensor's principal value of largest size. A coupling is the size of eQVzz/h, for the isotope's tabulated quadrupole moment Q (Stone, IAEA, INDC(NDS)-0833, 2021).", "Spin–orbit coupling is left out, which can move the gradients at and beside Ir. In our tests it moved some heavy elements' by next to nothing, and Bi's in Bi₂Se₃ by over half.", "The gradients are those of the magnetic state, whose order, uneven filling of the orbitals or slight distortion can give a site a gradient or an asymmetry that the structure's symmetry forbids. Where it makes a site's atoms differ, the largest is given. An NQR line leaves out the hyperfine field of that order, which would split it.", "The remaining notes are on the crystal's structure and ground state.", "r²SCAN puts the magnetic metals Cr, Fe and Co too low in energy beside many of their compounds, so one that has been made can seem unstable, most of all where that element is among its competing phases.", "r²SCAN can give a metal moments that are too large, or that the real one lacks, and can choose the wrong order."], "caution": "Some of these results are doubtful; see the notes after them.", "values": {"sites": {"Ti": {"Vzz_1e21_V_per_m2": -0.14, "asymmetry": 0.0, "isotope": "49Ti", "quadrupole_coupling_size_MHz": 0.865, "highest_NQR_line_MHz": 0.185}, "Cr": {"Vzz_1e21_V_per_m2": 4.13, "asymmetry": 0.0, "isotope": "53Cr", "quadrupole_coupling_size_MHz": 15.0, "highest_NQR_line_MHz": 7.48}, "Ir": {"Vzz_1e21_V_per_m2": -15.8, "asymmetry": 0.0, "Vzz_axis": "along c", "isotope": "191Ir", "quadrupole_coupling_size_MHz": 312, "highest_NQR_line_MHz": 156}}}, "structure": {"cell": {"a": 3.044, "c": 6.216}, "sites": [["Ti", "2g", 0, 0, 0.2422], ["Cr", "1c", 0.5, 0.5, 0], ["Ir", "1d", 0.5, 0.5, 0.5]], "relaxed_in": "r²SCAN", "starting_structure": "a calculated one from the Open Quantum Materials Database"}, "ground_state": {"method": "r²SCAN", "program": "dft", "energy_above_hull_meV_per_atom": 33, "magnetic_order": "ferromagnetic", "kind_of_order_is_decided_in_this_method": false}, "notes_on_the_results": {"notes": ["By Löwdin's projections in the DFT code, Ir's d orbitals hold 8.00 electrons, and dxy + dx²−y² − (dxz + dyz)/2 − dz² is +0.02, with z along the axis of Vzz. These counts move charge from anions to cations, so they compare only between sites with like neighbours, and to about 0.03 electron. A positive imbalance makes Vzz more positive, but uneven p orbitals, which aren't counted, often outweigh it.", "The gradient at Ir is less sure than the known error says.", "At Ti and Cr, a coarser mesh of k-points may change the gradient by up to a quarter, or by 0.04 × 10²¹ V/m² where it is small.", "The remaining notes are on the crystal's structure and ground state.", "Another structure of this formula, one from the Materials Project in space group Fm-3m, lies 26 meV per atom below the crystal.", "The magnetic order is undecided, since the lowest states are too close to rank with confidence."]}, "run_times": {"this_property": ["r²SCAN single point with electric field gradients (4 atoms, 17,496 k-points, spin-polarised): 54 s on 16 vCPUs (Intel Xeon).", "r²SCAN single point with electric field gradients on a coarser k-mesh as a check (4 atoms, 6,498 k-points, spin-polarised): 82 s on 4 vCPUs (Intel Xeon).", "r²SCAN single point (4 atoms, 3,872 k-points, spin-polarised): 2.8 min on 4 vCPUs (Intel Xeon).", "Together these used 31 vCPU-minutes."]}}